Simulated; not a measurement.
{"formula": "BaFe12O19", "space_group": "P6_3/mmc", "property": "the optical frequencies, with the atoms that move in each", "method": {"name": "lattice dynamics at Γ, starting from the crystal as relaxed in r²SCAN+rVV10", "program": "our DFT code", "run_in": "r²SCAN+rVV10", "as_run": ["Our DFT code calculated the vibrations at Γ from displacements in r²SCAN+rVV10, for the relaxed crystal, in its magnetic order."], "in_general": "The harmonic frequencies at the zone centre of the primitive cell are calculated in the ground state's own method and magnetic order, for a metal or an insulator. They leave out the longitudinal shift, anharmonicity and the rest of the zone, so they can't show that a crystal is stable. Against 15 or more crystals' measurements, r²SCAN's and HSE06's highest frequency was typically 2 or 3% off, more if soft. Our DFT code gives the force constants, or VASP the forces on displaced atoms, from which our own scripts take them. The scripts impose the crystal's symmetry and the acoustic sum rule, and find the modes."}, "notes": ["Our DFT code calculated the vibrations at Γ from displacements in r²SCAN+rVV10, for the relaxed crystal, in its magnetic order."], "values": {"lowest_optical_vibration_at_Γ_in_cm⁻¹": 40, "highest_vibration_at_Γ_without_the_longitudinal_shift_in_cm⁻¹": 696}, "structure": {"cell": {"a": 5.858, "c": 23.027}, "sites": [["Ba", "2c", "1/3", "2/3", 0.25], ["Fe", "2a", 0, 0, 0], ["Fe", "2b", 0, 0, 0.25], ["Fe", "4f", "1/3", "2/3", 0.5269], ["Fe", "4f", "1/3", "2/3", 0.6904], ["Fe", "12k", 0.1687, 0.3374, 0.1083], ["O", "4e", 0, 0, 0.152], ["O", "4f", "1/3", "2/3", 0.0549], ["O", "6h", 0.8179, 0.6358, 0.25], ["O", "12k", 0.1573, 0.3146, 0.552], ["O", "12k", 0.4988, -0.0024, 0.1498]], "relaxed_in": "r²SCAN+rVV10", "starting_structure": "a measured one from the Crystallography Open Database"}, "notes_on_the_results": {"notes": ["Optical vibrations at Γ in cm⁻¹, each with the element that has the largest share of its kinetic energy: 40 (89% Fe), 49 (×2, 71% Fe), 51 (×2, 49% Fe), 58 (89% Fe), 87 (×2, 76% Fe), 91 (×2, 65% Ba), 98 (70% Fe), 99 (65% Ba), 105 (×2, 57% Ba), 115 (87% Fe), 115 (87% Fe), 120 (92% Fe), 120 (92% Fe), 123 (77% Ba), 126 (×2, 77% Fe), 128 (×2, 88% Fe), 145 (66% Fe), 164 (×2, 86% Fe), 167 (×2, 92% Fe), 168 (×2, 73% Fe), 170 (×2, 83% Fe), 172 (×2, 74% Fe), 172 (×2, 85% Fe), 179 (×2, 91% Fe), 181 (×2, 93% Fe), 188 (78% Fe), 191 (95% O), 191 (95% O), 194 (86% Fe), 206 (86% Fe), 207 (×2, 79% Fe), 207 (89% Fe), 210 (×2, 79% Fe), 211 (83% Fe), 218 (79% Fe), 223 (×2, 67% Fe), 231 (×2, 76% O), 239 (×2, 62% O), 244 (×2, 56% Fe), 248 (×2, 85% O), 257 (×2, 64% Fe), 257 (77% Fe), 263 (×2, 58% O), 269 (100% O), 269 (100% O), 272 (×2, 86% O), 277 (×2, 90% O), 277 (×2, 91% O), 278 (×2, 77% O), 288 (55% O), 291 (×2, 75% Fe), 297 (84% Fe), 309 (100% O), 309 (100% O), 311 (80% Fe), 318 (×2, 71% Fe), 319 (×2, 61% O), 326 (87% Fe), 326 (58% O), 327 (×2, 76% O), 329 (62% Fe), 339 (67% Fe), 341 (×2, 62% Fe), 346 (×2, 77% O), 348 (×2, 93% O), 349 (×2, 66% Fe), 352 (53% O), 354 (51% O), 356 (×2, 86% Fe), 375 (×2, 91% O), 379 (×2, 92% O), 385 (×2, 91% O), 390 (×2, 92% O), 394 (57% O), 401 (58% O), 401 (×2, 89% O), 402 (×2, 89% O), 402 (×2, 88% O), 403 (×2, 88% O), 405 (66% O), 413 (51% O), 428 (92% O), 428 (92% O), 429 (92% O), 429 (92% O), 441 (×2, 87% O), 442 (×2, 88% O), 445 (66% O), 446 (×2, 93% O), 446 (×2, 93% O), 455 (78% O), 460 (66% O), 467 (68% O), 482 (84% O), 484 (82% O), 489 (82% O), 499 (94% O), 503 (92% O), 526 (×2, 93% O), 526 (×2, 91% O), 530 (×2, 94% O), 530 (×2, 92% O), 549 (×2, 85% O), 550 (×2, 86% O), 551 (×2, 86% O), 553 (×2, 87% O), 579 (×2, 84% O), 581 (×2, 83% O), 583 (87% O), 596 (×2, 95% O), 596 (×2, 91% O), 598 (×2, 92% O), 599 (×2, 95% O), 604 (87% O), 604 (87% O), 629 (83% O), 657 (97% O), 658 (96% O), 660 (93% O), 660 (93% O), 667 (93% O), 667 (93% O), 669 (99% O), 669 (99% O), 696 (99% O), 696 (99% O). In a polar crystal these are the transverse frequencies.", "Each element's frequency in cm⁻¹, if one of its atoms moved in every primitive cell, all in step, with the other atoms held, as a root mean square over sites and directions: Ba 112, Fe 275 and O 447. The root mean square of all the frequencies at Γ, with the three acoustic ones as zero, is 384 cm⁻¹."]}, "run_times": {"this_calculation": ["Our DFT code, r²SCAN+rVV10 finite-difference Γ-point phonons with their ground state (64 atoms, 54 k-points, spin-polarised): 2.5 h on 16 vCPUs (Intel Xeon)."]}}